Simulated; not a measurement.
{"formula": "Y3Rh7P4", "space_group": "C2/m", "property": "relaxed structure and formation energy", "method": {"name": "r²SCAN", "program": "dft", "known_error": "On compounds other than oxides and halides in our tests, it missed measured formation enthalpies by 0.06 eV per atom and volumes by 1.6% on average. Its competing phases and elements may have used any of our builds. Put on one zero, their energies agreed within 0.13 meV per atom in nine of ten, but about one magnetic run in fifty ended in another state."}, "notes": ["A learned potential took the relaxation's first steps, and DFT finished it. No distortion of lower symmetry was looked for, except any that an order of spins or orbitals brings, so the crystal may be unstable against one.", "The hull is built from a list of measured and predicted phases of these elements, in the same method. Most of those were relaxed by a learned potential and then loosely by DFT, which in a few left the potential's cell as it was.", "In our tests the cohesive energies of 22 transition metals missed by 0.4 eV per atom on average, and a compound carries its elements' errors in proportion.", "The states at the Fermi level are averaged over about 0.1 eV.", "A label such as Y1 counts that element's sites, in the structure's order.", "The formation energy is relative to hcp Y (ferromagnetic in r²SCAN, unlike the real metal; the moments lower that metal by about 40 meV per Y atom), fcc Rh and black P (measured enthalpies usually start from red P or else from white P, which lies higher).", "Our list of phases has no other structure of this formula, so none was compared."], "values": {"formation_energy_eV_per_atom": -1.165, "energy_above_hull_meV_per_atom": 10, "cohesive_energy_eV_per_atom": 5.74, "band_gap_eV": 0.0, "states_at_fermi_level_per_eV_per_atom": 0.59, "unenhanced_sommerfeld_coefficient_mJ_per_K2_per_mol_of_atoms": 1.38, "density_g_per_cm3": 8.39, "volume_Å3_per_atom": 15.7, "magnetic_order": "none", "dimensions_of_bonding": 3, "is_polar": false, "nearest_neighbours_Å": {"Rh–P": 2.36, "Y–P": 2.85, "Y–Rh": 2.87}, "neighbours": {"Y1": "6 P (2 at 2.85 and 4 at 3.04 Å) and 10 Rh (4 at 3.10, 2 at 3.17 and 4 at 3.37 Å) [YP₆ octahedron, angles 80 to 100°]", "Y2": "10 Rh at 2.87 to 3.26 Å and 4 P (2 at 2.88 and 2 at 2.92 Å) [1 more P at 3.55 Å]", "Rh1": "2 P at 2.45 Å (180° apart), 4 Y at 2.87 Å and 6 Rh (4 at 2.92 and 2 at 2.99 Å)", "Rh2 and Rh4": "3 P at 2.36 to 2.45 Å, 5 Rh at 2.77 to 2.99 Å and 4 Y at 2.92 to 3.17 Å", "Rh3": "4 P (1 at 2.38, 1 at 2.40 and 2 at 2.59 Å), 3 Rh (1 at 2.77 and 2 at 2.91 Å) and 5 Y (2 at 2.94, 1 at 3.26 and 2 at 3.37 Å) [RhP₄ tetrahedron, angles 99 to 115°]", "P1": "6 Rh at 2.40 to 2.59 Å and 3 Y (1 at 2.85 and 2 at 2.88 Å)", "P2": "5 Rh (3 at 2.36, 1 at 2.38 and 1 at 2.45 Å) and 4 Y (2 at 2.92 and 2 at 3.04 Å)"}, "shortest_distances_of_other_pairs_Å": {"Y–Y": 3.93}, "lowest_mixture_of_other_formulas": [{"formula": "YRh2P", "space_group": "Cmcm", "share_of_atoms": 0.571, "formation_energy_eV_per_atom": -1.176, "structure_is_by_analogy": true}, {"formula": "YRh3P2", "space_group": "Pmmn", "share_of_atoms": 0.429, "formation_energy_eV_per_atom": -1.174, "structure_is_by_analogy": true}], "energy_above_that_mixture_meV_per_atom": 10}, "structure": {"cell": {"a": 14.892, "b": 3.928, "c": 9.132, "beta": 124.62}, "sites": [["Y", "2a", 0, 0, 0], ["Y", "4i", 0.3297, 0, 0.3327], ["Rh", "2c", 0, 0, 0.5], ["Rh", "4i", 0.1686, 0, 0.4195], ["Rh", "4i", 0.3012, 0, 0.9518], ["Rh", "4i", 0.4938, 0, 0.7314], ["P", "4i", 0.1091, 0, 0.8258], ["P", "4i", 0.3329, 0, 0.7244]], "relaxed_in": "r²SCAN", "before_relaxation": {"source": "a calculated one from the Alexandria database", "space_group": "C2/m", "cell": {"a": 14.98, "b": 3.953, "c": 9.177, "beta": 124.51}, "sites": [["Y", "2a", 0, 0, 0], ["Y", "4i", 0.329, 0, 0.3313], ["Rh", "2c", 0, 0, 0.5], ["Rh", "4i", 0.1684, 0, 0.42], ["Rh", "4i", 0.3015, 0, 0.9534], ["Rh", "4i", 0.4936, 0, 0.7303], ["P", "4i", 0.1089, 0, 0.8266], ["P", "4i", 0.333, 0, 0.7252]]}}, "notes_on_the_results": {"notes": ["Through its 6 P, Y1 shares edges with 4 Y and 10 Rh, and corners with 8 Y (Y–P–Y 136 to 142°) and 12 Rh. Through its 4 P, Y2 shares edges with 3 Y and 5 Rh, and corners with 4 Y (Y–P–Y 136 to 142°) and 12 Rh. Through its 2 to 4 P, each Rh shares edges with 0 to 5 Y and 0 to 3 Rh, and corners with 3 to 8 Y and 8 to 13 Rh (Rh–P–Rh 73 to 147°).", "The relaxed crystal is itself among the listed phases, one from Alexandria.", "No lower state came from starting with parallel or opposed spins."]}, "run_times": {"relaxation_and_ground_state": ["The learned potential PET-MAD, first guess at the structure, which DFT may not use (14 atoms): 12 s on 4 vCPUs (Intel Xeon).", "r²SCAN single point, 3 runs (14 atoms): from 15 s (144 k-points, light settings) to 24 s (48 k-points, spin-polarised) on 4 vCPUs (AMD EPYC), summing to 56 s.", "r²SCAN single point, 10 runs: from 9 s (14 atoms, 144 k-points, spin-polarised, light settings) to 32 s (28 atoms, 72 k-points, spin-polarised, light settings) on 16 vCPUs (AMD EPYC), summing to 2.7 min.", "r²SCAN relaxation (14 atoms, 200 k-points, 6 steps): 20 s on 16 vCPUs (AMD EPYC).", "r²SCAN single point with band energies (14 atoms, 240 k-points, bands at 315 k-points): 21 s on 16 vCPUs (AMD EPYC).", "Together these used 59 vCPU-minutes."]}}